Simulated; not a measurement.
{"formula": "CeRhAs", "space_group": "Pnma", "property": "the thermal expansion, the Grüneisen parameter, and the volume and bulk modulus when warm", "method": {"name": "quasi-harmonic phonons, starting from the crystal as relaxed in r²SCAN", "program": "The DFT code; the learned potential PET-OMat", "settings": {"functional": "r2SCAN", "axes": false}, "run_in": "r²SCAN", "by_quantity": ["bulk modulus: r²SCAN, Reuss's bound at 300 K", "Grüneisen parameter: r²SCAN, quasi-harmonic to first order, at 300 K", "heat capacity: r²SCAN, quasi-harmonic to first order, at constant pressure, with the electrons' part, if any, at 300 K", "linear thermal expansion: r²SCAN, quasi-harmonic to first order, at 300 K; a mean over directions"], "in_general": "Phonons at a few wavevectors are calculated with the crystal pulled and pushed, after relaxing it in the chosen functional. Grüneisen's relation gives the expansion, at the volume of 0 K. Further anharmonicity and magnetic disorder are left out. For 50 simple crystals at 300 K, PBEsol and r²SCAN were typically 5–10% off measurement, and one time in ten a quarter off (Adachi, 2009; Corruccini and Gniewek, 1961; others). The DFT code gives the forces and stresses. Our own scripts take the compliance and the phonons by finite differences, and sum over the modes. Learned potentials, on structures that they relaxed, usually guide the choice of wavevectors and swelling.", "caveats": ["Learned potentials only chose its wavevectors and screened its stability.", "Here the full approximation takes each frequency as a straight line in the strain. In our test on seven cubic crystals, a fifth to a third of its rise over the first-order value came from that simplification.", "This first-order formula was chosen here over the full quasi-harmonic one because it matched measured expansions better, and this crystal may have been among those compared."]}, "values": {"mean_linear_thermal_expansion_at_300_K_by_r²SCAN_in_10⁻⁶/K": 16.9, "mean_linear_thermal_expansion_from_300_to_1000_K_by_r²SCAN_in_10⁻⁶/K": null, "mean_Grüneisen_parameter_at_300_K_by_r²SCAN": 2.14, "thermal_pressure_coefficient_at_300_K_by_r²SCAN_in_MPa/K": 4.29, "Reuss_bulk_modulus_at_300_K_by_r²SCAN_in_GPa": "80.1 (and 86.2 at 0 K without vibrations)", "heat_capacity_at_constant_pressure_at_300_K_by_r²SCAN_in_J/(K·mol_of_atoms)": 25.6, "volume_at_300_K_with_vibrations_by_r²SCAN_in_Å³_per_atom": "20.57 (and 20.26 without them)", "mean_linear_thermal_expansion_at_300_K_in_the_full_quasi-harmonic_approximation_by_r²SCAN_in_10⁻⁶/K": 19.1, "share_of_the_positive_part_of_the_expansion_at_300_K_that_modes_with_a_negative_Grüneisen_parameter_cancel_by_r²SCAN_in_%": 1}, "structure": {"cell": {"a": 7.688, "b": 4.431, "c": 7.137}, "sites": [["Ce", "4c", -0.0091, 0.25, 0.2314], ["Rh", "4c", 0.2551, 0.25, 0.557], ["As", "4c", 0.2792, 0.25, 0.9053]], "relaxed_in": "r²SCAN", "starting_structure": "a measured one from the Crystallography Open Database"}, "notes_on_the_results": {"notes": ["Thermal expansion, quasi-harmonic to first order, in the DFT code with r²SCAN. The phonons are frozen waves at 4 special wavevectors, in supercells of up to 48 atoms, with the crystal pulled and pushed by up to 0.8%. As a check, a set that samples the zone more coarsely (one special wavevector, in a supercell of 48 atoms) gives a mean coefficient of 16.0 × 10⁻⁶/K and a mean Grüneisen parameter of 2.02. Both sets were chosen by the learned potential PET-OMat, which gives 13.7 × 10⁻⁶/K for the mean coefficient, on a structure that the potential relaxed and DFT didn't.", "At 300 K the mean linear coefficient is 16.9 × 10⁻⁶/K. The mean coefficient is 12.8 at 100 K, 15.8 at 200 K, 17.6 at 400 K, 18.3 at 500 K and 19.4 at 700 K. By 1000 K its mean length has changed by over 1.7%, beyond which this first-order theory isn't trusted. At face value, and if the crystal stays solid, it gives 21.0 at 1000 K, 22.6 at 1300 K and an average of 19.1 from 300 to 1000 K, which isn't counted as a result. The modes and the stiffness are kept as at 0 K, so a real crystal's coefficient usually rises further when hot.", "At 300 K the coefficient is the mean Grüneisen parameter, 2.14, times the heat capacity, 2.01 J/(K cm³), over three times the bulk modulus, 84.6 GPa by Reuss's bound, all at the volume that zero-point motion gives at 0 K. The first two multiply to the thermal pressure coefficient, by which the pressure rises at fixed volume: 4.29 MPa/K. The full quasi-harmonic approximation, which lets the crystal soften as it swells, gives 19.1 × 10⁻⁶/K, which is no surer. Here the full approximation takes each frequency as a straight line in the strain. In our test on seven cubic crystals, a fifth to a third of its rise over the first-order value came from that simplification.", "The lowest third of the modes, at 60 cm⁻¹ on average and with 45% of their kinetic energy on Rh, have a Grüneisen parameter of 1.82, and add 4.8 × 10⁻⁶/K to the mean coefficient. For the middle third (108 cm⁻¹, 58% on Ce) those are 2.44 and 6.3, and for the highest (203 cm⁻¹, 54% on As) 1.72 and 4.2. In the coarser set of wavevectors the parameters differ from these by up to 0.95, and the frequencies by up to 9%. The electrons add 1.6 × 10⁻⁶/K to the mean coefficient. Modes with a negative Grüneisen parameter cancel under 1% of what the rest adds. In the coarser set that share is 14%.", "Zero-point motion changes the static crystal's volume by +0.40%, and warming to 300 K by a further +1.14%, which makes 20.57 Å³ per atom. That takes the bulk modulus from the static crystal's 86.2 GPa to 80.1. The heat capacity at 300 K is 24.7 J/(K·mol of atoms) at constant volume, and 25.6 at constant pressure. Of each, 0.7 is the electrons'.", "The calculated modes' frequencies follow, in cm⁻¹ at the volume of 0 K, with each one's Grüneisen parameter under an even pressure in brackets. At q = (0, 1/4, 1/4), which stands for 25.0% of the zone: 30 (3.23), 40 (3.46), 45 (−0.09), 49 (1.35), 54 (3.03), 57 (0.18), 66 (2.22), 66 (3.68), 67 (3.59), 71 (0.15), 78 (2.19), 81 (1.75), 82 (2.82), 88 (2.07), 90 (2.38), 95 (2.63), 97 (3.13), 106 (2.05), 113 (3.06), 117 (2.93), 120 (1.98), 126 (2.43), 128 (1.87), 131 (2.31), 134 (2.14), 138 (2.19), 146 (2.34), 150 (2.08), 217 (1.51), 222 (1.52), 225 (1.51), 230 (1.57), 237 (1.36), 241 (1.40), 249 (1.30), 251 (1.35). At q = (1/2, 1/4, 1/4), which stands for 25.0% of the zone: 2 × 41 (−0.24), 2 × 51 (0.78), 2 × 54 (0.96), 2 × 63 (3.07), 2 × 70 (2.92), 2 × 85 (1.84), 2 × 96 (1.71), 2 × 98 (2.40), 2 × 102 (2.48), 2 × 109 (2.59), 2 × 115 (3.36), 2 × 128 (2.45), 2 × 136 (2.24), 2 × 149 (2.35), 2 × 219 (1.50), 2 × 228 (1.56), 2 × 239 (1.37), 2 × 250 (1.32). At q = (0, 1/4, 1/4), which stands for 25.0% of the zone: 30 (3.36), 41 (2.45), 45 (−0.57), 49 (1.47), 53 (2.52), 57 (1.01), 66 (2.17), 67 (4.84), 68 (2.58), 70 (0.10), 78 (2.40), 81 (1.79), 82 (3.00), 89 (2.02), 91 (2.09), 94 (2.61), 98 (3.04), 107 (2.04), 112 (3.56), 118 (2.83), 119 (2.03), 126 (2.36), 129 (1.87), 132 (2.28), 134 (2.12), 139 (2.12), 146 (2.43), 149 (2.09), 217 (1.51), 222 (1.50), 225 (1.50), 230 (1.57), 237 (1.37), 241 (1.40), 249 (1.29), 251 (1.37). At q = (1/2, 1/4, 1/4), which stands for 25.0% of the zone: 2 × 41 (−0.81), 2 × 51 (0.95), 2 × 54 (1.03), 2 × 63 (3.18), 2 × 70 (2.79), 2 × 85 (1.81), 2 × 96 (1.66), 2 × 98 (2.44), 2 × 102 (2.54), 2 × 109 (2.54), 2 × 116 (3.22), 2 × 128 (2.48), 2 × 136 (2.27), 2 × 148 (2.41), 2 × 220 (1.49), 2 × 228 (1.56), 2 × 239 (1.37), 2 × 250 (1.32). Here q is in the reciprocal axes of the conventional cell.", "In DFT the crystal is stable at the wavevectors that were calculated, near the volume that zero-point motion gives it, and hasn't been tested elsewhere. The electrons are smeared by 0.25 eV, which can hide an instability that comes from states near the Fermi level. The crystal is stable throughout the zone in the learned potential PET-OMat, on a structure that the potential relaxed and DFT didn't. Left out are defects, melting and other changes of phase, and any anharmonicity beyond the modes' shift with strain. The spins keep their order at 0 K, so what its loss does to the volume, which makes Invar and other magnets shrink, is left out too."]}, "run_times": {"this_calculation": ["The learned potential PET-OMat, relaxation, and quasi-harmonic phonons in supercells (12-atom unit cell): 59 s on 4 vCPUs (Intel Xeon).", "r²SCAN single point, 95 runs (spin-polarised): from 2.0 min (24 atoms, 120 k-points) to 2.5 h (48 atoms, 32 k-points) on 16 vCPUs, summing to 56 h.", "r²SCAN single point, 25 runs (48 atoms, spin-polarised): from 12 min (36 k-points) to 68 min (32 k-points) on 32 vCPUs, summing to 12 h.", "r²SCAN single point, with its SCF unconverged, 68 runs (48 atoms, spin-polarised): from 25 min to 1.9 h (both of those: 36 k-points) on 16 vCPUs, summing to 65 h.", "Together these used 2337 vCPU-hours."]}}